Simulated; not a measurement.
{"formula": "YScCo2Ga", "space_group": "Imm2", "property": "magnetic moments under pressure", "method": {"name": "r²SCAN, from cells of slightly less and more volume with the shape and atoms relaxed, at 0 K", "program": "dft", "known_error": "In our tests of r²SCAN on three strongly magnetic metals, the net moment's fall with pressure was within 12% of the measured one in two of them, but three times too small in YFe₂, and in 29 crystals whose d ln m/d ln V was 1 or more, another meta-GGA found no magnetic order in half, and typically differed by a factor of two in the rest."}, "notes": ["The remaining notes are on the crystal's structure and ground state.", "r²SCAN puts the magnetic metals Cr, Fe and Co too low in energy beside many of their compounds, so one that has been made can seem unstable, most of all where that element is among its competing phases.", "r²SCAN can give a metal moments that are too large, or that the real one lacks, and can choose the wrong order."], "values": {"log_moment_slope_with_log_volume": 3.36, "hydrostatic_bulk_modulus_GPa": 93.6}, "structure": {"cell": {"a": 4.078, "b": 5.2, "c": 8.08}, "sites": [["Y", "2a", 0, 0, 0], ["Sc", "2a", 0, 0, 0.4105], ["Co", "4d", 0, 0.2827, 0.7079], ["Ga", "2b", 0, 0.5, 0.2043]], "relaxed_in": "r²SCAN", "starting_structure": "a calculated one from the Open Quantum Materials Database"}, "ground_state": {"method": "r²SCAN", "program": "dft", "energy_above_hull_meV_per_atom": 137, "magnetic_order": "antiferromagnetic"}, "notes_on_the_results": {"notes": ["With 2% less and more volume (steps of 0.02 in ln V), and the shape and atoms relaxed, in the same magnetic order, the pressure changes by +1.98 and −1.76 GPa, which is a bulk modulus of 93.6 GPa. Each 1% of volume changes a by 0.17%, b by 0.25% and c by 0.58%.", "The integral of the spin density's size, which is 0.62 μB per atom, changes by −6.63% when squeezed and by +6.79% when stretched, so d ln m/d ln V is 3.36."]}, "run_times": {"this_property": ["r²SCAN relaxation in a fixed cell, 9 runs (10 atoms, 480 k-points, spin-polarised): from 40 s (2 steps) to 4.0 min (5 steps) on 16 vCPUs, summing to 18 min."]}}